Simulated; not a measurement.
{"formula": "RbCeCdS3", "space_group": "Cmcm", "property": "orbital make-up of the electronic states", "method": {"name": "r²SCAN+rVV10, with Löwdin's projections of the states", "program": "our DFT code", "known_error": "In our tests on 61 crystals, our DFT code and VASP agreed within 0.05 eV on a centre and 1 point on a share nine times in ten, but another choice of orbitals often changes a share by 10 to 60% of itself, and typically moves a centre by 0.1 eV, or by 0.3 for an early metal's d and 0.7 for a metal's p."}, "notes": ["Our DFT code projects the states on free atoms' orbitals, made orthogonal by Löwdin's method, and our own script averages over energy, so counts and shares are approximate.", "A shell's centre is the mean energy of the middle 80% of its filled states, over all its element's atoms, and its marks are the means around their 10% and 90% points. Its count includes its share of the bonds, so a formally empty shell has one too.", "In our tests against measurement (in arXiv:1505.05245 and arXiv:2007.11150), r²SCAN put the d states of Zn and Cd 1.6 to 3.2 eV too high.", "Energies are from the valence-band top, and states are counted down to −12 eV, or −17 for Rb 4p, Ce 5d, Cd 4d and S 3p. A shell may have gaps between its marks, so its centre is a mean and needn't be a level. Weight in a distant band can pull a mark far out, and the centre too.", "The shares of the highest filled and the lowest empty state are means over any states that are degenerate with them. Those within 0.3 eV can differ, since a flatter band nearby can outweigh that state.", "The rest of the states lies in shells that aren't named, such as most elements' outer s, or in no orbital, as between the atoms. Most metals' empty p shells aren't projected on, so their neighbours' counts and shares take in part of that weight.", "The d shell of Ce is wide enough to take in part of the neighbours' states, so its weight in the filled states can be too high.", "These states are calculated without spin–orbit coupling, which would split Ce 4f and Rb 4p.", "The remaining notes are on the crystal's structure and ground state.", "r²SCAN leaves the 4f electron of trivalent Ce at the Fermi level, which can make an insulator a metal. A partly filled 4f shell has several states in r²SCAN, and a calculation can end in one that is up to 0.1 eV per atom above the lowest.", "r²SCAN+rVV10 can choose the wrong magnetic order, or give one to a crystal that really has none."], "caution": "The crystal's structure or ground state is in some doubt; see the notes after the results.", "structure": {"cell": {"a": 4.253, "b": 14.464, "c": 11.062}, "sites": [["Rb", "4c", 0, 0.2578, 0.25], ["Ce", "4a", 0, 0, 0], ["Cd", "4c", 0, 0.539, 0.25], ["S", "4c", 0, 0.9367, 0.25], ["S", "8f", 0, 0.374, 0.5564]], "relaxed_in": "r²SCAN+rVV10", "starting_structure": "a calculated one from the Open Quantum Materials Database"}, "values": {"filled_shells": {"Rb 4p": {"electrons_per_atom": 6.0, "centre_eV": -11.74, "lower_mark_eV": -11.9, "upper_mark_eV": -11.7}, "Ce 5d": {"electrons_per_atom": 1.8, "centre_eV": null, "lower_mark_eV": null, "upper_mark_eV": -2.7}, "Ce 4f": {"electrons_per_atom": 1.3, "centre_eV": -0.31, "lower_mark_eV": -2.5, "upper_mark_eV": 0.0}, "Cd 4d": {"electrons_per_atom": 10.0, "centre_eV": -9.45, "lower_mark_eV": -9.8, "upper_mark_eV": -9.2}, "S 3p": {"electrons_per_atom": 4.9, "centre_eV": -3.12, "lower_mark_eV": -4.8, "upper_mark_eV": -2.1}}, "shares_within_0.3_eV_of_the_valence_band_top_percent": {"Ce 4f": 99}, "shares_within_0.3_eV_of_the_conduction_band_bottom_percent": {"Ce 4f": 91, "S 3p": 3, "Ce 5d": 2, "the rest": 3}, "shares_of_the_highest_filled_state_percent": {"Ce 4f": 99}, "shares_of_the_lowest_empty_state_percent": {"Ce 4f": 89, "Ce 5d": 7, "S 3p": 2, "the rest": 3}}, "ground_state": {"method": "r²SCAN+rVV10", "program": "our DFT code", "energy_above_hull_meV_per_atom": 29, "magnetic_order": "antiferromagnetic"}, "notes_on_the_results": {"notes": ["Part of Ce 5d lies far down, among the s bands, which pull its lower mark down to −12.9 eV, and can pull its centre too, which comes out at −4.68 eV, so neither is given as a value.", "The highest energy at which Rb 4p holds most of the states is −11.59 eV, and the next band begins 1.85 eV above that.", "The remaining notes are on the crystal's structure and ground state.", "Beside the open 4f shell of trivalent Ce, the gap in r²SCAN+rVV10 usually opens at the 4f levels, and one of this size was typically a third of HSE06's in our tests."]}, "run_times": {"this_property": ["Our DFT code, r²SCAN+rVV10 single point with density of states (24 atoms, 36 k-points, 280-point k-mesh for the density of states, spin-polarised): 2.4 min on 16 vCPUs (Intel Xeon)."]}}